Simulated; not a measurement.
{"material": "amorphous Al₀.₇Be₀.₃O₁.₃₅ on 4H-SiC", "family": "amorphous insulators on GaN and silicon carbide", "design": {"channel": "4H-SiC", "host": "Al", "guest": "Be", "share": 0.3, "nitrogen": 0}, "what": "one periodic stack of amorphous Al₀.₇Be₀.₃O₁.₃₅ and 4H-SiC(0001), with two interfaces", "formula": "Al36Be15C120H24O81Si120", "method": "Quenched from the melt with the learned potential PET-MAD, and partly relaxed in r²SCAN with the channel's inner planes held. The barriers use this stack's line-up, HSE06 edges for the channel, and dielectric-dependent PBE0 edges for the vibrating glass. The channel is two mirrored halves, whose backs are capped with hydrogen and face each other across a gap.", "check_against_measurements": {"summary": "Barriers for holes were compared with 18 photoemission values from three groups, mostly of simple oxides on GaN. A change of insulator within one group's values was 0.63 eV off, against 1.03 eV for predicting no change, but among the metal oxides alone it was hardly better than predicting no change. Barriers for electrons failed the same check (1.6 eV off, no better than no change), and oxynitrides, the interface's own dipole and the other properties are unchecked.", "properties": {"barrier for holes": {"bar": "missed, with an error in a change of 0.63 eV, where 0.5 was allowed and predicting no change gives 1.03", "least_change_taken_as_resolved": "0.65 eV"}}, "failed": {"barrier for electrons": "an error in a change of 1.63 eV, against a bar of 0.50 and 1.60 for predicting no change"}}, "known_limit": "Against 12 measured cases on GaN and SiC, ten of this method's conduction edges were within about 0.8 eV, as often high as low. MgO's was about 3 eV too low, and that of an oxide of Al and Ti 1.5 eV too high. So a change in the barrier for electrons between insulators was no better than predicting none.", "caveats": ["By our own rule, a cell is partly crystallised if its cations' strongest Bragg peak is over half a perfect crystal's. Glassy ones have 0.15 to 0.4 of it, and some lie between.", "The hybrid's gaps of these glasses can miss those of real films by about 2 eV either way. Silica's is 9.9 eV against a measured 8.9 (Afanas'ev and Stesmans, 2000), and MgO's barriers on GaN are 2.3 eV for holes and 0.1 for electrons, against a measured 1.2 and 2.8 (Supardan and colleagues, 2019)."], "against_photoemission": "This very pair wasn't compared. In the check's Al₂O₃ on 4H-SiC, the insulator's conduction edge over the channel's valence edge is 0.82 eV below one group's measured value, and the barrier for holes is 0.71 eV above one group's measured value. This design may miss by another amount.", "quench_ps": 13.8, "partly_crystallised": false, "strongest_bragg_peak_of_the_cations": 0.169, "barriers_ev": {"electrons": 1.018, "holes": 3.313}, "r2scan_gap_at_one_k_point_ev": 2.734, "largest_force_left_ev_angstrom": 0.15, "structure_from_learned_potential": {"lattice_angstrom": [[9.228, 5.328, 0.0], [-9.228, 5.328, 0.0], [0.0, 0.0, 44.262]], "sites_fractional": [["Si", 0.0036, 0.5031, 0.6172], ["Si", 0.1672, 0.8312, 0.6176], ["Si", 0.0013, 0.0028, 0.6169], ["Si", 0.1698, 0.3306, 0.6201], ["Si", 0.3352, 0.6641, 0.6191], ["Si", 0.3301, 0.1623, 0.619], ["Si", 0.5005, 0.5023, 0.621], ["Si", 0.6719, 0.8378, 0.6205], ["Si", 0.4984, 0.9976, 0.619], ["Si", 0.6677, 0.3339, 0.6193], ["Si", 0.8365, 0.6718, 0.621], ["Si", 0.8362, 0.1708, 0.6191], ["C", 0.1697, 0.6671, 0.6043], ["C", 0.3333, 0.9989, 0.6046], ["C", 0.1685, 0.1667, 0.6039], ["C", 0.3344, 0.4982, 0.6051], ["C", 0.5027, 0.833, 0.6057], ["C", 0.4995, 0.3331, 0.6069], ["C", 0.6689, 0.6684, 0.6064], ["C", 0.8342, 0.0031, 0.6046], ["C", 0.666, 0.1666, 0.6052], ["C", 0.8341, 0.5028, 0.6054], ["C", 0.001, 0.8338, 0.6047], ["C", 0.0043, 0.336, 0.6051], ["Si", 0.1673, 0.6665, 0.5618], ["Si", 0.3332, 0.9999, 0.562], ["Si", 0.1672, 0.167, 0.5618], ["Si", 0.3335, 0.4995, 0.5626], ["Si", 0.5009, 0.8332, 0.5626], ["Si", 0.4997, 0.3335, 0.5629], ["Si", 0.667, 0.667, 0.5631], ["Si", 0.8329, 0.0005, 0.5621], ["Si", 0.6664, 0.1665, 0.5624], ["Si", 0.833, 0.5007, 0.5624], ["Si", 0.9997, 0.833, 0.5621], ["Si", 0.0011, 0.3338, 0.5623], ["C", 0.1667, 0.5, 0.5481], ["C", 0.3333, 0.8333, 0.5481], ["C", 0.1667, 1.0, 0.5481], ["C", 0.3333, 0.3333, 0.5481], ["C", 0.5, 0.6667, 0.5481], ["C", 0.5, 0.1667, 0.5481], ["C", 0.6667, 0.5, 0.5481], ["C", 0.8333, 0.8333, 0.5481], ["C", 0.6667, 1.0, 0.5481], ["C", 0.8333, 0.3333, 0.5481], ["C", 0.0, 0.6667, 0.5481], ["C", 0.0, 0.1667, 0.5481], ["Si", 0.1667, 0.5, 0.5054], ["Si", 0.3333, 0.8333, 0.5054], ["Si", 0.1667, 1.0, 0.5054], ["Si", 0.3333, 0.3333, 0.5054], ["Si", 0.5, 0.6667, 0.5054], ["Si", 0.5, 0.1667, 0.5054], ["Si", 0.6667, 0.5, 0.5054], ["Si", 0.8333, 0.8333, 0.5054], ["Si", 0.6667, 1.0, 0.5054], ["Si", 0.8333, 0.3333, 0.5054], ["Si", 0.0, 0.6667, 0.5054], ["Si", 0.0, 0.1667, 0.5054], ["C", 0.1667, 0.6667, 0.4911], ["C", 0.3333, 0.0, 0.4911], ["C", 0.1667, 0.1667, 0.4911], ["C", 0.3333, 0.5, 0.4911], ["C", 0.5, 0.8333, 0.4911], ["C", 0.5, 0.3333, 0.4911], ["C", 0.6667, 0.6667, 0.4911], ["C", 0.8333, 0.0, 0.4911], ["C", 0.6667, 0.1667, 0.4911], ["C", 0.8333, 0.5, 0.4911], ["C", 0.0, 0.8333, 0.4911], ["C", 0.0, 0.3333, 0.4911], ["Si", 0.1667, 0.6667, 0.4485], ["Si", 0.3333, 0.0, 0.4485], ["Si", 0.1667, 0.1667, 0.4485], ["Si", 0.3333, 0.5, 0.4485], ["Si", 0.5, 0.8333, 0.4485], ["Si", 0.5, 0.3333, 0.4485], ["Si", 0.6667, 0.6667, 0.4485], ["Si", 0.8333, 0.0, 0.4485], ["Si", 0.6667, 0.1667, 0.4485], ["Si", 0.8333, 0.5, 0.4485], ["Si", 0.0, 0.8333, 0.4485], ["Si", 0.0, 0.3333, 0.4485], ["C", 1.0, 0.5, 0.4344], ["C", 0.1667, 0.8333, 0.4344], ["C", 0.0, 0.0, 0.4344], ["C", 0.1667, 0.3333, 0.4344], ["C", 0.3333, 0.6667, 0.4344], ["C", 0.3333, 0.1667, 0.4344], ["C", 0.5, 0.5, 0.4344], ["C", 0.6667, 0.8333, 0.4344], ["C", 0.5, 1.0, 0.4344], ["C", 0.6667, 0.3333, 0.4344], ["C", 0.8333, 0.6667, 0.4344], ["C", 0.8333, 0.1667, 0.4344], ["Si", 1.0, 0.5, 0.3916], ["Si", 0.1667, 0.8333, 0.3916], ["Si", 0.0, 0.0, 0.3916], ["Si", 0.1667, 0.3333, 0.3916], ["Si", 0.3333, 0.6667, 0.3916], ["Si", 0.3333, 0.1667, 0.3916], ["Si", 0.5, 0.5, 0.3916], ["Si", 0.6667, 0.8333, 0.3916], ["Si", 0.5, 1.0, 0.3916], ["Si", 0.6667, 0.3333, 0.3916], ["Si", 0.8333, 0.6667, 0.3916], ["Si", 0.8333, 0.1667, 0.3916], ["C", 0.1667, 0.6667, 0.3773], ["C", 0.3333, 0.0, 0.3773], ["C", 0.1667, 0.1667, 0.3773], ["C", 0.3333, 0.5, 0.3773], ["C", 0.5, 0.8333, 0.3773], ["C", 0.5, 0.3333, 0.3773], ["C", 0.6667, 0.6667, 0.3773], ["C", 0.8333, 0.0, 0.3773], ["C", 0.6667, 0.1667, 0.3773], ["C", 0.8333, 0.5, 0.3773], ["C", 0.0, 0.8333, 0.3773], ["C", 0.0, 0.3333, 0.3773], ["H", 0.1667, 0.6667, 0.3532], ["H", 0.3333, 0.0, 0.3532], ["H", 0.1667, 0.1667, 0.3532], ["H", 0.3333, 0.5, 0.3532], ["H", 0.5, 0.8333, 0.3532], ["H", 0.5, 0.3333, 0.3532], ["H", 0.6667, 0.6667, 0.3532], ["H", 0.8333, 0.0, 0.3532], ["H", 0.6667, 0.1667, 0.3532], ["H", 0.8333, 0.5, 0.3532], ["H", 0.0, 0.8333, 0.3532], ["H", 0.0, 0.3333, 0.3532], ["Si", 0.9978, 0.5027, 0.9991], ["Si", 0.1657, 0.8359, 0.9998], ["Si", 0.0022, 0.0043, 0.9986], ["Si", 0.164, 0.3381, 0.0005], ["Si", 0.3318, 0.6721, 0.9998], ["Si", 0.3337, 0.1787, 0.9975], ["Si", 0.4994, 0.506, 0.0013], ["Si", 0.6642, 0.8325, 0.9984], ["Si", 0.4956, 0.0005, 0.0012], ["Si", 0.6691, 0.3374, 1.0], ["Si", 0.8361, 0.6724, 0.9992], ["Si", 0.8312, 0.1662, 0.9996], ["C", 0.1653, 0.6693, 0.0136], ["C", 0.331, 0.0055, 0.0127], ["C", 0.1662, 0.1706, 0.0139], ["C", 0.3318, 0.5059, 0.0148], ["C", 0.499, 0.8362, 0.0142], ["C", 0.5023, 0.338, 0.0135], ["C", 0.6687, 0.6702, 0.014], ["C", 0.8325, 0.9998, 0.0129], ["C", 0.6637, 0.1674, 0.0141], ["C", 0.8326, 0.5035, 0.0139], ["C", 0.0018, 0.8378, 0.0139], ["C", 0.9959, 0.335, 0.0139], ["Si", 0.1664, 0.6668, 0.0567], ["Si", 0.3325, 0.0013, 0.0564], ["Si", 0.1666, 0.167, 0.0564], ["Si", 0.3329, 0.5013, 0.057], ["Si", 0.5001, 0.8336, 0.0569], ["Si", 0.5004, 0.334, 0.0565], ["Si", 0.6674, 0.6675, 0.0566], ["Si", 0.8334, 0.9998, 0.0562], ["Si", 0.6662, 0.1667, 0.0569], ["Si", 0.8329, 0.5005, 0.0566], ["Si", 0.0004, 0.8343, 0.0566], ["Si", 0.9991, 0.3335, 0.0566], ["C", 0.1667, 0.5, 0.071], ["C", 0.3333, 0.8333, 0.071], ["C", 0.1667, 1.0, 0.071], ["C", 0.3333, 0.3333, 0.071], ["C", 0.5, 0.6667, 0.071], ["C", 0.5, 0.1667, 0.071], ["C", 0.6667, 0.5, 0.071], ["C", 0.8333, 0.8333, 0.071], ["C", 0.6667, 1.0, 0.071], ["C", 0.8333, 0.3333, 0.071], ["C", 0.0, 0.6667, 0.071], ["C", 0.0, 0.1667, 0.071], ["Si", 0.1667, 0.5, 0.1138], ["Si", 0.3333, 0.8333, 0.1138], ["Si", 0.1667, 1.0, 0.1138], ["Si", 0.3333, 0.3333, 0.1138], ["Si", 0.5, 0.6667, 0.1138], ["Si", 0.5, 0.1667, 0.1138], ["Si", 0.6667, 0.5, 0.1138], ["Si", 0.8333, 0.8333, 0.1138], ["Si", 0.6667, 1.0, 0.1138], ["Si", 0.8333, 0.3333, 0.1138], ["Si", 0.0, 0.6667, 0.1138], ["Si", 0.0, 0.1667, 0.1138], ["C", 0.1667, 0.6667, 0.128], ["C", 0.3333, 0.0, 0.128], ["C", 0.1667, 0.1667, 0.128], ["C", 0.3333, 0.5, 0.128], ["C", 0.5, 0.8333, 0.128], ["C", 0.5, 0.3333, 0.128], ["C", 0.6667, 0.6667, 0.128], ["C", 0.8333, 0.0, 0.128], ["C", 0.6667, 0.1667, 0.128], ["C", 0.8333, 0.5, 0.128], ["C", 0.0, 0.8333, 0.128], ["C", 0.0, 0.3333, 0.128], ["Si", 0.1667, 0.6667, 0.1707], ["Si", 0.3333, 0.0, 0.1707], ["Si", 0.1667, 0.1667, 0.1707], ["Si", 0.3333, 0.5, 0.1707], ["Si", 0.5, 0.8333, 0.1707], ["Si", 0.5, 0.3333, 0.1707], ["Si", 0.6667, 0.6667, 0.1707], ["Si", 0.8333, 0.0, 0.1707], ["Si", 0.6667, 0.1667, 0.1707], ["Si", 0.8333, 0.5, 0.1707], ["Si", 0.0, 0.8333, 0.1707], ["Si", 0.0, 0.3333, 0.1707], ["C", 1.0, 0.5, 0.1848], ["C", 0.1667, 0.8333, 0.1848], ["C", 0.0, 0.0, 0.1848], ["C", 0.1667, 0.3333, 0.1848], ["C", 0.3333, 0.6667, 0.1848], ["C", 0.3333, 0.1667, 0.1848], ["C", 0.5, 0.5, 0.1848], ["C", 0.6667, 0.8333, 0.1848], ["C", 0.5, 1.0, 0.1848], ["C", 0.6667, 0.3333, 0.1848], ["C", 0.8333, 0.6667, 0.1848], ["C", 0.8333, 0.1667, 0.1848], ["Si", 1.0, 0.5, 0.2275], ["Si", 0.1667, 0.8333, 0.2275], ["Si", 0.0, 0.0, 0.2275], ["Si", 0.1667, 0.3333, 0.2275], ["Si", 0.3333, 0.6667, 0.2275], ["Si", 0.3333, 0.1667, 0.2275], ["Si", 0.5, 0.5, 0.2275], ["Si", 0.6667, 0.8333, 0.2275], ["Si", 0.5, 1.0, 0.2275], ["Si", 0.6667, 0.3333, 0.2275], ["Si", 0.8333, 0.6667, 0.2275], ["Si", 0.8333, 0.1667, 0.2275], ["C", 0.1667, 0.6667, 0.2418], ["C", 0.3333, 0.0, 0.2418], ["C", 0.1667, 0.1667, 0.2418], ["C", 0.3333, 0.5, 0.2418], ["C", 0.5, 0.8333, 0.2418], ["C", 0.5, 0.3333, 0.2418], ["C", 0.6667, 0.6667, 0.2418], ["C", 0.8333, 0.0, 0.2418], ["C", 0.6667, 0.1667, 0.2418], ["C", 0.8333, 0.5, 0.2418], ["C", 0.0, 0.8333, 0.2418], ["C", 0.0, 0.3333, 0.2418], ["H", 0.1667, 0.6667, 0.266], ["H", 0.3333, 0.0, 0.266], ["H", 0.1667, 0.1667, 0.266], ["H", 0.3333, 0.5, 0.266], ["H", 0.5, 0.8333, 0.266], ["H", 0.5, 0.3333, 0.266], ["H", 0.6667, 0.6667, 0.266], ["H", 0.8333, 0.0, 0.266], ["H", 0.6667, 0.1667, 0.266], ["H", 0.8333, 0.5, 0.266], ["H", 0.0, 0.8333, 0.266], ["H", 0.0, 0.3333, 0.266], ["O", 0.9975, 0.5127, 0.6553], ["O", 0.9912, 0.8195, 0.8067], ["Be", 0.7214, 0.278, 0.8923], ["Al", 0.7828, 0.0297, 0.7284], ["Be", 0.5272, 0.9172, 0.8383], ["O", 0.8937, 0.5384, 0.7597], ["O", 0.441, 0.8234, 0.7584], ["O", 0.5636, 0.7928, 0.8154], ["Al", 0.5054, 0.5443, 0.8879], ["O", 0.0063, 0.6545, 0.7047], ["O", 0.3869, 0.5061, 0.9179], ["O", 0.5166, 0.505, 0.8192], ["Al", 0.5804, 0.3854, 0.8408], ["O", 0.4257, 0.0877, 0.7578], ["Al", 0.0606, 0.6356, 0.7415], ["O", 0.0085, 0.9977, 0.9616], ["O", 0.1755, 0.3101, 0.6564], ["Be", 0.0656, 0.042, 0.7233], ["Be", 0.3162, 0.3466, 0.7283], ["O", 0.9876, 0.5068, 0.9626], ["O", 0.7888, 0.0278, 0.8027], ["O", 0.4198, 0.6147, 0.8643], ["O", 0.9441, 0.6637, 0.9059], ["O", 0.6453, 0.0392, 0.7084], ["O", 0.1931, 0.6242, 0.8865], ["Al", 0.8096, 0.9578, 0.8377], ["O", 0.4558, 0.3719, 0.8718], ["Al", 0.5016, 0.9006, 0.6877], ["O", 0.8439, 0.0212, 0.9078], ["O", 0.3466, 0.8998, 0.7052], ["O", 0.7742, 0.5158, 0.8219], ["Al", 0.352, 0.9117, 0.7445], ["O", 0.6885, 0.3262, 0.9617], ["O", 0.2295, 0.0866, 0.8666], ["O", 0.6912, 0.8523, 0.6576], ["O", 0.7048, 0.8806, 0.7531], ["O", 0.476, 0.9857, 0.6557], ["O", 0.3906, 0.5549, 0.7744], ["Al", 0.6682, 0.9753, 0.8989], ["Al", 0.1549, 0.1559, 0.6776], ["O", 0.6798, 0.6601, 0.8984], ["Al", 0.4881, 0.6696, 0.943], ["O", 0.1377, 0.989, 0.6984], ["O", 0.2455, 0.0302, 0.8042], ["Al", 0.1684, 0.4996, 0.8556], ["O", 0.009, 0.0625, 0.8344], ["Be", 0.4921, 0.2489, 0.7415], ["O", 0.1733, 0.331, 0.8541], ["Al", 0.9948, 0.5404, 0.8928], ["O", 0.0723, 0.2954, 0.7952], ["Al", 0.1091, 0.9119, 0.7776], ["Be", 0.8328, 0.3916, 0.8399], ["O", 0.6767, 0.9733, 0.859], ["Al", 0.6769, 0.2022, 0.7261], ["O", 0.5466, 0.2874, 0.8062], ["Al", 0.7566, 0.4087, 0.7872], ["O", 0.8328, 0.3216, 0.8073], ["O", 0.8117, 0.7615, 0.7101], ["Be", 0.7887, 0.4525, 0.7303], ["Al", 0.0072, 0.7881, 0.9396], ["O", 0.6859, 0.3419, 0.6568], ["O", 0.2676, 0.8894, 0.9071], ["Al", 0.5187, 0.4929, 0.7786], ["O", 0.4915, 0.8098, 0.9126], ["Al", 0.0062, 0.0669, 0.9251], ["Be", 0.2448, 0.8093, 0.8739], ["Al", 0.8121, 0.6927, 0.8142], ["O", 0.3358, 0.6558, 0.6557], ["Al", 0.8521, 0.8815, 0.6784], ["O", 0.4897, 0.0016, 0.9621], ["O", 0.9981, 0.9432, 0.7536], ["Al", 0.3815, 0.6487, 0.7389], ["Al", 0.1175, 0.965, 0.8364], ["O", 0.3429, 0.6969, 0.9615], ["Al", 0.6567, 0.1515, 0.948], ["O", 0.8354, 0.348, 0.7098], ["O", 0.1812, 0.2145, 0.7172], ["O", 0.7125, 0.4957, 0.7054], ["O", 0.1656, 0.8165, 0.6552], ["Be", 0.0874, 0.2269, 0.8274], ["Al", 0.8589, 0.7572, 0.8872], ["O", 0.7999, 0.1684, 0.7529], ["O", 0.5264, 0.22, 0.7073], ["Al", 0.877, 0.2042, 0.789], ["O", 0.9819, 0.4587, 0.8564], ["O", 0.3413, 0.2113, 0.9615], ["Al", 0.4371, 0.6188, 0.8245], ["O", 0.115, 0.8293, 0.8608], ["O", 0.3057, 0.1364, 0.6564], ["O", 0.0004, 0.0097, 0.6539], ["O", 0.1716, 0.8319, 0.9613], ["O", 0.8571, 0.6852, 0.9627], ["O", 0.1818, 0.2213, 0.9139], ["Al", 0.4378, 0.1019, 0.7981], ["Al", 0.1978, 0.4811, 0.7839], ["Be", 0.6138, 0.3581, 0.688], ["O", 0.9146, 0.0314, 0.7058], ["O", 0.3484, 0.4929, 0.7153], ["O", 0.8109, 0.7895, 0.8478], ["O", 0.8531, 0.3883, 0.912], ["Al", 0.2596, 0.255, 0.8775], ["O", 0.6915, 0.3265, 0.8615], ["Al", 0.4147, 0.5828, 0.6805], ["O", 0.2463, 0.5668, 0.8193], ["Be", 0.1719, 0.9469, 0.8893], ["Be", 0.0571, 0.6676, 0.6723], ["O", 0.6639, 0.325, 0.7531], ["Be", 0.848, 0.4236, 0.9457], ["Al", 0.3097, 0.348, 0.9439], ["O", 0.4972, 0.5081, 0.6579], ["O", 0.178, 0.5647, 0.7506], ["O", 0.5231, 0.0033, 0.8076], ["O", 0.4807, 0.5118, 0.9648], ["Al", 0.2743, 0.9759, 0.6795], ["O", 0.4836, 0.7425, 0.7042], ["O", 0.0172, 0.9131, 0.9082], ["Al", 0.8516, 0.3472, 0.6715], ["O", 0.8097, 0.1567, 0.963], ["O", 0.8432, 0.1958, 0.6553], ["O", 0.6407, 0.1251, 0.9088], ["Al", 0.8096, 0.7972, 0.7486], ["O", 0.1683, 0.3455, 0.9643], ["Be", 0.8347, 0.6426, 0.6945], ["Al", 0.3411, 0.8505, 0.9395], ["O", 0.64, 0.8106, 0.9622], ["Be", 0.3956, 0.7333, 0.8819], ["O", 0.7141, 0.65, 0.7767], ["O", 0.3902, 0.842, 0.8586], ["O", 0.8558, 0.6985, 0.6582], ["O", 0.1704, 0.8136, 0.7568], ["Al", 0.6013, 0.9097, 0.7845], ["O", 0.433, 0.3521, 0.7516]]}, "structure_after_r2scan": {"lattice_angstrom": [[9.228, 5.328, 0.0], [-9.228, 5.328, 0.0], [0.0, 0.0, 44.262]], "sites_fractional": [["Si", 0.0032, 0.5005, 0.6173], ["Si", 0.1661, 0.8285, 0.6177], ["Si", 0.0009, 0.0001, 0.6169], ["Si", 0.1691, 0.3277, 0.6203], ["Si", 0.3349, 0.6624, 0.6192], ["Si", 0.3299, 0.1603, 0.619], ["Si", 0.5001, 0.5, 0.6208], ["Si", 0.6709, 0.8354, 0.6204], ["Si", 0.4971, 0.9956, 0.619], ["Si", 0.6674, 0.3316, 0.6194], ["Si", 0.8353, 0.669, 0.6207], ["Si", 0.8357, 0.1681, 0.619], ["C", 0.1693, 0.6649, 0.6044], ["C", 0.3324, 0.9967, 0.6046], ["C", 0.1679, 0.1644, 0.6039], ["C", 0.3335, 0.4963, 0.6052], ["C", 0.502, 0.8315, 0.6057], ["C", 0.4994, 0.3311, 0.6069], ["C", 0.668, 0.6663, 0.6062], ["C", 0.834, 0.0009, 0.6046], ["C", 0.6652, 0.1642, 0.6054], ["C", 0.8338, 0.5005, 0.6055], ["C", 0.0005, 0.8316, 0.6047], ["C", 0.004, 0.3337, 0.6051], ["Si", 0.1673, 0.6661, 0.5619], ["Si", 0.3329, 0.9995, 0.562], ["Si", 0.167, 0.1666, 0.5619], ["Si", 0.3332, 0.4991, 0.5626], ["Si", 0.5008, 0.8329, 0.5627], ["Si", 0.4997, 0.333, 0.563], ["Si", 0.6668, 0.6667, 0.563], ["Si", 0.8329, 0.0002, 0.5622], ["Si", 0.6661, 0.1659, 0.5625], ["Si", 0.833, 0.5004, 0.5625], ["Si", 0.9997, 0.8327, 0.5621], ["Si", 0.0013, 0.3334, 0.5624], ["C", 0.1667, 0.5, 0.5481], ["C", 0.3333, 0.8333, 0.5481], ["C", 0.1667, 1.0, 0.5481], ["C", 0.3333, 0.3333, 0.5481], ["C", 0.5, 0.6667, 0.5481], ["C", 0.5, 0.1667, 0.5481], ["C", 0.6667, 0.5, 0.5481], ["C", 0.8333, 0.8333, 0.5481], ["C", 0.6667, 1.0, 0.5481], ["C", 0.8333, 0.3333, 0.5481], ["C", 0.0, 0.6667, 0.5481], ["C", 0.0, 0.1667, 0.5481], ["Si", 0.1667, 0.5, 0.5054], ["Si", 0.3333, 0.8333, 0.5054], ["Si", 0.1667, 1.0, 0.5054], ["Si", 0.3333, 0.3333, 0.5054], ["Si", 0.5, 0.6667, 0.5054], ["Si", 0.5, 0.1667, 0.5054], ["Si", 0.6667, 0.5, 0.5054], ["Si", 0.8333, 0.8333, 0.5054], ["Si", 0.6667, 1.0, 0.5054], ["Si", 0.8333, 0.3333, 0.5054], ["Si", 0.0, 0.6667, 0.5054], ["Si", 0.0, 0.1667, 0.5054], ["C", 0.1667, 0.6667, 0.4911], ["C", 0.3333, 0.0, 0.4911], ["C", 0.1667, 0.1667, 0.4911], ["C", 0.3333, 0.5, 0.4911], ["C", 0.5, 0.8333, 0.4911], ["C", 0.5, 0.3333, 0.4911], ["C", 0.6667, 0.6667, 0.4911], ["C", 0.8333, 0.0, 0.4911], ["C", 0.6667, 0.1667, 0.4911], ["C", 0.8333, 0.5, 0.4911], ["C", 0.0, 0.8333, 0.4911], ["C", 0.0, 0.3333, 0.4911], ["Si", 0.1667, 0.6667, 0.4485], ["Si", 0.3333, 0.0, 0.4485], ["Si", 0.1667, 0.1667, 0.4485], ["Si", 0.3333, 0.5, 0.4485], ["Si", 0.5, 0.8333, 0.4485], ["Si", 0.5, 0.3333, 0.4485], ["Si", 0.6667, 0.6667, 0.4485], ["Si", 0.8333, 0.0, 0.4485], ["Si", 0.6667, 0.1667, 0.4485], ["Si", 0.8333, 0.5, 0.4485], ["Si", 0.0, 0.8333, 0.4485], ["Si", 0.0, 0.3333, 0.4485], ["C", 1.0, 0.5, 0.4344], ["C", 0.1667, 0.8333, 0.4344], ["C", 0.0, 0.0, 0.4344], ["C", 0.1667, 0.3333, 0.4344], ["C", 0.3333, 0.6667, 0.4344], ["C", 0.3333, 0.1667, 0.4344], ["C", 0.5, 0.5, 0.4344], ["C", 0.6667, 0.8333, 0.4344], ["C", 0.5, 1.0, 0.4344], ["C", 0.6667, 0.3333, 0.4344], ["C", 0.8333, 0.6667, 0.4344], ["C", 0.8333, 0.1667, 0.4344], ["Si", 1.0, 0.5, 0.3916], ["Si", 0.1667, 0.8333, 0.3916], ["Si", 0.0, 0.0, 0.3916], ["Si", 0.1667, 0.3333, 0.3916], ["Si", 0.3333, 0.6667, 0.3916], ["Si", 0.3333, 0.1667, 0.3916], ["Si", 0.5, 0.5, 0.3916], ["Si", 0.6667, 0.8333, 0.3916], ["Si", 0.5, 1.0, 0.3916], ["Si", 0.6667, 0.3333, 0.3916], ["Si", 0.8333, 0.6667, 0.3916], ["Si", 0.8333, 0.1667, 0.3916], ["C", 0.1667, 0.6667, 0.3773], ["C", 0.3333, 0.0, 0.3773], ["C", 0.1667, 0.1667, 0.3773], ["C", 0.3333, 0.5, 0.3773], ["C", 0.5, 0.8333, 0.3773], ["C", 0.5, 0.3333, 0.3773], ["C", 0.6667, 0.6667, 0.3773], ["C", 0.8333, 0.0, 0.3773], ["C", 0.6667, 0.1667, 0.3773], ["C", 0.8333, 0.5, 0.3773], ["C", 0.0, 0.8333, 0.3773], ["C", 0.0, 0.3333, 0.3773], ["H", 0.1667, 0.6667, 0.3532], ["H", 0.3333, 0.0, 0.3532], ["H", 0.1667, 0.1667, 0.3532], ["H", 0.3333, 0.5, 0.3532], ["H", 0.5, 0.8333, 0.3532], ["H", 0.5, 0.3333, 0.3532], ["H", 0.6667, 0.6667, 0.3532], ["H", 0.8333, 0.0, 0.3532], ["H", 0.6667, 0.1667, 0.3532], ["H", 0.8333, 0.5, 0.3532], ["H", 0.0, 0.8333, 0.3532], ["H", 0.0, 0.3333, 0.3532], ["Si", 0.9967, 0.4999, 0.9992], ["Si", 0.1628, 0.8334, 0.0012], ["Si", 0.0017, 0.0044, 0.9991], ["Si", 0.1656, 0.3361, 0.9997], ["Si", 0.3332, 0.6696, 0.9997], ["Si", 0.3336, 0.1757, 0.9984], ["Si", 0.4996, 0.5036, 0.0019], ["Si", 0.6647, 0.8302, 0.9991], ["Si", 0.4949, 0.9982, 0.0018], ["Si", 0.6678, 0.3337, 0.0002], ["Si", 0.8335, 0.6691, 0.9998], ["Si", 0.8301, 0.1624, 0.9998], ["C", 0.1655, 0.6669, 0.0134], ["C", 0.3301, 0.0028, 0.0131], ["C", 0.1667, 0.1698, 0.0142], ["C", 0.3316, 0.5038, 0.0148], ["C", 0.4988, 0.8343, 0.0143], ["C", 0.5024, 0.3359, 0.0139], ["C", 0.6679, 0.6678, 0.0147], ["C", 0.8319, 0.998, 0.0135], ["C", 0.663, 0.165, 0.0143], ["C", 0.8318, 0.5007, 0.0141], ["C", 0.9997, 0.8359, 0.0142], ["C", 0.9968, 0.3328, 0.0133], ["Si", 0.1664, 0.666, 0.0567], ["Si", 0.3323, 0.0009, 0.0566], ["Si", 0.1667, 0.1671, 0.0565], ["Si", 0.3326, 0.501, 0.057], ["Si", 0.4999, 0.8332, 0.0569], ["Si", 0.5007, 0.3338, 0.0567], ["Si", 0.6674, 0.667, 0.0569], ["Si", 0.8332, 0.9994, 0.0563], ["Si", 0.6659, 0.1662, 0.057], ["Si", 0.8325, 0.4998, 0.0567], ["Si", 0.9999, 0.834, 0.0568], ["Si", 0.9994, 0.3329, 0.0563], ["C", 0.1667, 0.5, 0.071], ["C", 0.3333, 0.8333, 0.071], ["C", 0.1667, 1.0, 0.071], ["C", 0.3333, 0.3333, 0.071], ["C", 0.5, 0.6667, 0.071], ["C", 0.5, 0.1667, 0.071], ["C", 0.6667, 0.5, 0.071], ["C", 0.8333, 0.8333, 0.071], ["C", 0.6667, 1.0, 0.071], ["C", 0.8333, 0.3333, 0.071], ["C", 0.0, 0.6667, 0.071], ["C", 0.0, 0.1667, 0.071], ["Si", 0.1667, 0.5, 0.1138], ["Si", 0.3333, 0.8333, 0.1138], ["Si", 0.1667, 1.0, 0.1138], ["Si", 0.3333, 0.3333, 0.1138], ["Si", 0.5, 0.6667, 0.1138], ["Si", 0.5, 0.1667, 0.1138], ["Si", 0.6667, 0.5, 0.1138], ["Si", 0.8333, 0.8333, 0.1138], ["Si", 0.6667, 1.0, 0.1138], ["Si", 0.8333, 0.3333, 0.1138], ["Si", 0.0, 0.6667, 0.1138], ["Si", 0.0, 0.1667, 0.1138], ["C", 0.1667, 0.6667, 0.128], ["C", 0.3333, 0.0, 0.128], ["C", 0.1667, 0.1667, 0.128], ["C", 0.3333, 0.5, 0.128], ["C", 0.5, 0.8333, 0.128], ["C", 0.5, 0.3333, 0.128], ["C", 0.6667, 0.6667, 0.128], ["C", 0.8333, 0.0, 0.128], ["C", 0.6667, 0.1667, 0.128], ["C", 0.8333, 0.5, 0.128], ["C", 0.0, 0.8333, 0.128], ["C", 0.0, 0.3333, 0.128], ["Si", 0.1667, 0.6667, 0.1707], ["Si", 0.3333, 0.0, 0.1707], ["Si", 0.1667, 0.1667, 0.1707], ["Si", 0.3333, 0.5, 0.1707], ["Si", 0.5, 0.8333, 0.1707], ["Si", 0.5, 0.3333, 0.1707], ["Si", 0.6667, 0.6667, 0.1707], ["Si", 0.8333, 0.0, 0.1707], ["Si", 0.6667, 0.1667, 0.1707], ["Si", 0.8333, 0.5, 0.1707], ["Si", 0.0, 0.8333, 0.1707], ["Si", 0.0, 0.3333, 0.1707], ["C", 1.0, 0.5, 0.1848], ["C", 0.1667, 0.8333, 0.1848], ["C", 0.0, 0.0, 0.1848], ["C", 0.1667, 0.3333, 0.1848], ["C", 0.3333, 0.6667, 0.1848], ["C", 0.3333, 0.1667, 0.1848], ["C", 0.5, 0.5, 0.1848], ["C", 0.6667, 0.8333, 0.1848], ["C", 0.5, 1.0, 0.1848], ["C", 0.6667, 0.3333, 0.1848], ["C", 0.8333, 0.6667, 0.1848], ["C", 0.8333, 0.1667, 0.1848], ["Si", 1.0, 0.5, 0.2275], ["Si", 0.1667, 0.8333, 0.2275], ["Si", 0.0, 0.0, 0.2275], ["Si", 0.1667, 0.3333, 0.2275], ["Si", 0.3333, 0.6667, 0.2275], ["Si", 0.3333, 0.1667, 0.2275], ["Si", 0.5, 0.5, 0.2275], ["Si", 0.6667, 0.8333, 0.2275], ["Si", 0.5, 1.0, 0.2275], ["Si", 0.6667, 0.3333, 0.2275], ["Si", 0.8333, 0.6667, 0.2275], ["Si", 0.8333, 0.1667, 0.2275], ["C", 0.1667, 0.6667, 0.2418], ["C", 0.3333, 0.0, 0.2418], ["C", 0.1667, 0.1667, 0.2418], ["C", 0.3333, 0.5, 0.2418], ["C", 0.5, 0.8333, 0.2418], ["C", 0.5, 0.3333, 0.2418], ["C", 0.6667, 0.6667, 0.2418], ["C", 0.8333, 0.0, 0.2418], ["C", 0.6667, 0.1667, 0.2418], ["C", 0.8333, 0.5, 0.2418], ["C", 0.0, 0.8333, 0.2418], ["C", 0.0, 0.3333, 0.2418], ["H", 0.1667, 0.6667, 0.266], ["H", 0.3333, 0.0, 0.266], ["H", 0.1667, 0.1667, 0.266], ["H", 0.3333, 0.5, 0.266], ["H", 0.5, 0.8333, 0.266], ["H", 0.5, 0.3333, 0.266], ["H", 0.6667, 0.6667, 0.266], ["H", 0.8333, 0.0, 0.266], ["H", 0.6667, 0.1667, 0.266], ["H", 0.8333, 0.5, 0.266], ["H", 0.0, 0.8333, 0.266], ["H", 0.0, 0.3333, 0.266], ["O", 0.9987, 0.5083, 0.6554], ["O", 0.989, 0.7993, 0.805], ["Be", 0.7183, 0.2521, 0.8921], ["Al", 0.778, 0.0139, 0.7273], ["Be", 0.5258, 0.8948, 0.8366], ["O", 0.8907, 0.5199, 0.7598], ["O", 0.4382, 0.81, 0.7579], ["O", 0.556, 0.7741, 0.8142], ["Al", 0.5245, 0.5189, 0.8869], ["O", 0.0047, 0.6423, 0.7047], ["O", 0.4086, 0.4936, 0.9169], ["O", 0.5123, 0.4783, 0.8166], ["Al", 0.5891, 0.3676, 0.8399], ["O", 0.419, 0.071, 0.7577], ["Al", 0.0569, 0.6196, 0.7415], ["O", 0.0095, 0.0067, 0.9628], ["O", 0.1764, 0.306, 0.6566], ["Be", 0.0643, 0.0302, 0.7227], ["Be", 0.3123, 0.3338, 0.7278], ["O", 0.9844, 0.5045, 0.9625], ["O", 0.7853, 0.0112, 0.8023], ["O", 0.4513, 0.6012, 0.8632], ["O", 0.9594, 0.6336, 0.9081], ["O", 0.6412, 0.0246, 0.7076], ["O", 0.1868, 0.5859, 0.8872], ["Al", 0.8086, 0.9384, 0.8365], ["O", 0.4595, 0.3429, 0.8703], ["Al", 0.4979, 0.8854, 0.6863], ["O", 0.8698, 0.0274, 0.9056], ["O", 0.344, 0.8852, 0.7045], ["O", 0.77, 0.4989, 0.8208], ["Al", 0.3483, 0.8965, 0.7436], ["O", 0.6855, 0.3173, 0.9618], ["O", 0.2258, 0.0514, 0.8669], ["O", 0.6882, 0.8481, 0.6576], ["O", 0.7025, 0.8669, 0.7526], ["O", 0.4706, 0.9803, 0.6558], ["O", 0.3904, 0.5419, 0.7734], ["Al", 0.6915, 0.9683, 0.8991], ["Al", 0.1544, 0.1483, 0.6773], ["O", 0.7077, 0.6038, 0.8906], ["Al", 0.4974, 0.6628, 0.9423], ["O", 0.1434, 0.9834, 0.6983], ["O", 0.2413, 0.0103, 0.8048], ["Al", 0.1686, 0.4686, 0.8559], ["O", 0.0078, 0.0447, 0.8337], ["Be", 0.4884, 0.2321, 0.7414], ["O", 0.1833, 0.3069, 0.8536], ["Al", 0.9933, 0.501, 0.8943], ["O", 0.0738, 0.2778, 0.7949], ["Al", 0.1087, 0.8982, 0.7768], ["Be", 0.8346, 0.3488, 0.8406], ["O", 0.6754, 0.9492, 0.8591], ["Al", 0.6749, 0.1876, 0.7253], ["O", 0.5508, 0.2629, 0.8065], ["Al", 0.7534, 0.3868, 0.7875], ["O", 0.836, 0.3027, 0.8068], ["O", 0.8099, 0.7498, 0.7097], ["Be", 0.7855, 0.4378, 0.7307], ["Al", 0.9978, 0.7504, 0.9397], ["O", 0.687, 0.3378, 0.6569], ["O", 0.2657, 0.8554, 0.9074], ["Al", 0.5194, 0.4808, 0.7764], ["O", 0.5391, 0.7902, 0.9096], ["Al", 0.0195, 0.0502, 0.9248], ["Be", 0.2719, 0.757, 0.882], ["Al", 0.8082, 0.6745, 0.8121], ["O", 0.3385, 0.6561, 0.656], ["Al", 0.8491, 0.8688, 0.6776], ["O", 0.4845, 0.9961, 0.9624], ["O", 0.998, 0.9322, 0.7532], ["Al", 0.38, 0.6359, 0.7386], ["Al", 0.1048, 0.9406, 0.8358], ["O", 0.3469, 0.695, 0.9605], ["Al", 0.6542, 0.1417, 0.9476], ["O", 0.833, 0.3358, 0.7098], ["O", 0.1754, 0.2042, 0.7171], ["O", 0.7098, 0.4838, 0.7061], ["O", 0.1648, 0.812, 0.6553], ["Be", 0.0922, 0.2079, 0.8265], ["Al", 0.8875, 0.726, 0.8819], ["O", 0.7971, 0.1522, 0.7521], ["O", 0.5234, 0.2062, 0.7069], ["Al", 0.8786, 0.1854, 0.7879], ["O", 0.9791, 0.4139, 0.858], ["O", 0.3457, 0.205, 0.9622], ["Al", 0.442, 0.5964, 0.8235], ["O", 0.0588, 0.7949, 0.8619], ["O", 0.3063, 0.1328, 0.6563], ["O", 0.9998, 0.0033, 0.654], ["O", 0.1651, 0.8245, 0.9625], ["O", 0.8494, 0.6776, 0.9633], ["O", 0.1951, 0.2055, 0.9135], ["Al", 0.4331, 0.0816, 0.7981], ["Al", 0.1986, 0.4651, 0.7839], ["Be", 0.6118, 0.3473, 0.6882], ["O", 0.9118, 0.0166, 0.7055], ["O", 0.3452, 0.4803, 0.7148], ["O", 0.8012, 0.7711, 0.8442], ["O", 0.8454, 0.3574, 0.9134], ["Al", 0.2668, 0.226, 0.8767], ["O", 0.6958, 0.2995, 0.8607], ["Al", 0.4105, 0.5727, 0.6803], ["O", 0.2497, 0.5414, 0.8204], ["Be", 0.1604, 0.9096, 0.8888], ["Be", 0.0627, 0.663, 0.6728], ["O", 0.6606, 0.3071, 0.753], ["Be", 0.8438, 0.4106, 0.946], ["Al", 0.3163, 0.339, 0.9434], ["O", 0.4969, 0.5039, 0.6577], ["O", 0.1758, 0.5503, 0.7511], ["O", 0.5173, 0.9824, 0.8077], ["O", 0.4836, 0.5088, 0.9655], ["Al", 0.2818, 0.9728, 0.679], ["O", 0.4822, 0.7304, 0.7043], ["O", 0.0196, 0.8858, 0.9114], ["Al", 0.8529, 0.3425, 0.6715], ["O", 0.8051, 0.1483, 0.9635], ["O", 0.8433, 0.1914, 0.6553], ["O", 0.6384, 0.1008, 0.9089], ["Al", 0.8095, 0.7861, 0.748], ["O", 0.1777, 0.3456, 0.9634], ["Be", 0.8306, 0.6307, 0.6943], ["Al", 0.3259, 0.8434, 0.9438], ["O", 0.6419, 0.8055, 0.9631], ["Be", 0.4752, 0.7432, 0.8773], ["O", 0.7115, 0.6365, 0.7749], ["O", 0.3981, 0.8127, 0.8601], ["O", 0.8508, 0.6936, 0.6581], ["O", 0.1676, 0.798, 0.7563], ["Al", 0.5979, 0.8932, 0.7837], ["O", 0.4297, 0.3365, 0.7506]]}, "definitions": "The barrier for holes is the channel's valence edge less the insulator's, and that for electrons is the insulator's conduction edge less the channel's. By our own rule, the glass's valence edge passes over one filled level for every 20 anions, which in oxides usually puts it 0.2 to 0.7 eV under the highest, and with nitrogen can put it further. Its conduction edge passes over up to as many empty levels that are spread over fewer than ten atoms.", "run_times": ["r²SCAN and HSE06 on the channel's crystal (8 atoms): 8 s on 16 vCPUs (Intel Xeon).", "melt, quench and vibrations of the glass with PET-MAD, 6 runs (134 atoms): 1,750 to 2,989 s each on 4 vCPUs (AMD EPYC, Intel Xeon).", "r²SCAN relaxation of the glass in the DFT code, 6 runs (134 atoms): 201 to 443 s each on 16 vCPUs (AMD EPYC, Intel Xeon).", "levels of the glass in the DFT code, once with HSE06 and twice with dielectric-dependent PBE0, 6 runs (134 atoms): 182 to 799 s each on 16 vCPUs (AMD EPYC, Intel Xeon).", "melt and quench of the insulator on the channel with PET-MAD, 10 runs (300 atoms): 717 to 1,975 s each on 16 vCPUs (AMD EPYC, Intel Xeon).", "r²SCAN relaxation of the stack in the DFT code, 10 runs (396 atoms): 125 to 589 s each on 16 vCPUs (AMD EPYC, Intel Xeon)."]}